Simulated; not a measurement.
{"reaction": "InMe2(iPr-amd) → InMe2 + iPr-amd", "what": "Loss of iPr-amd from (N,N'-diisopropylacetamidinato)dimethylindium as a radical, in the gas", "ligands": {"Me": "methyl", "iPr-amd": "N,N'-diisopropylacetamidinato"}, "about": "Each species is calculated as one uncharged molecule in vacuum, in its lowest form found, whatever its form in a real solid, liquid or vapour. Molecules are chosen to fill series, and some have never been made.", "series": ["Loss of iPr-amd from MMe2(iPr-amd) as a radical, in the gas", "Loss of X from InMe2X as a radical, in the gas", "Loss of iPr-amd from In(iPr-amd)Z2 as a radical, in the gas"], "method": {"program": "The DFT code, in Gaussian basis sets, with all electrons and scalar relativity (X2C).", "structures": "Shapes, conformers and spins were searched with the learned potential OrbMol-v2. The lowest few of each spin were then relaxed in PBE0-D3(BJ), which also gave the harmonic vibrations. That used x2c-TZVPPall on C and H, and the energies' basis on other atoms.", "energies": "Single points on those structures, each with a search for lower electronic states, in x2c-TZVPPall (quadruple zeta from K on) with added diffuse functions, and with no counterpoise correction. Open shells are unrestricted, and so is a singlet where that lowers it. Each species has the spin that is lowest in ωB97M-V, which is the main method. ωB97M(2) is a double hybrid.", "CCSD(T)": "On restricted Hartree–Fock orbitals, in x2c-TZVPPall, plus MP2's change on going to x2c-QZVPPall with added diffuse functions. Hf to Hg instead have cc-pwCVTZ-PP and cc-pwCVQZ-PP, with core potentials. The valence is correlated, with any shells just under it, and the rest is frozen. It isn't extrapolated to a complete basis.", "thermal_terms": "An ideal gas at 1 bar, of rigid rotors with PBE0-D3(BJ)'s unscaled harmonic vibrations. The entropy of modes under about 100 cm⁻¹ is damped by Grimme's formula. Only one conformer counts, so entropies and free energies of floppy molecules are rough. All the methods share these terms, and the spin–orbit shift.", "charges_and_bond_orders": "Intrinsic charges and spin populations come from the DFT code's own form of intrinsic atomic orbitals, and bond orders are Wiberg–Mayer indices in similar orbitals.", "spin_orbit_coupling": "Its shift is that of self-consistent two-component PBE0, in a triple-zeta basis with spin–orbit core potentials on heavy atoms. A light degenerate radical has its first-order lowering instead, and a free F, Cl or Br atom has its hydride's shift plus that lowering (an atom's from the DFT code's built-in PBE atom)."}, "check_against_measurements": "This reaction counts as unchecked, as the check had too few cases like it. On 36 measured main-group bond enthalpies (nearly all to H, halogens or alkyls, and none of them to Ga or In), ωB97M-V is off by a mean of 10 kJ/mol (3.1%), and passes the marks that were set beforehand.", "check_of_the_search": "Of 139 random reactions that were searched again, with 2.5 times the effort and other random starts, 0 of 263 species and 2 of 32 saddles came out over 4 kJ/mol lower. The largest fall in a barrier was 41 kJ/mol (13%). The reaction enthalpies moved by a mean of 0.1 kJ/mol (0.04%). That leaves out 1 whose repeat hadn't ended.", "products_less_reactants": {"enthalpy_at_298_K_kJ_per_mol": {"ωB97M-V": 365.9, "PBE0-D3(BJ)": 349.2, "r²SCAN-D4": 339.6, "ωB97M(2)": 374.3, "CCSD(T)": 370.9}, "agreement": "The 5 values agree on its sign. They span 35 kJ/mol, or 9% of ωB97M-V's.", "its_parts_kJ_per_mol": {"ωB97M-V electronic energy": 378.2, "spin–orbit shift": -0.4, "PBE0-D3(BJ) zero-point energy": -12.0, "heating to 298 K": 0.1}, "PBE0-D3(BJ)_entropy_at_298_K_J_per_mol_K": 207, "ωB97M-V_Gibbs_energy_at_1_bar_kJ_per_mol": {"298 K": 304, "500 K": 260, "700 K": 215}, "D3(BJ)_dispersion's_part_of_PBE0's_value_kJ_per_mol": 20.4}, "the_broken_bond_in_PBE0-D3(BJ)": {"ligand": "iPr-amd", "binds": "by 2 of its 2 possible donor atoms", "distances_Å": {"In–N": [2.225, 2.228]}, "sum_of_those_bonds'_orders": 0.96, "ligand's_intrinsic_charge_e": -0.31, "ligand's_Bader_charge_e": -0.59, "electronic_energy_to_part_the_unrelaxed_fragments_kJ_per_mol": 396, "their_relaxation_afterwards_kJ_per_mol": {"the rest": -6, "the ligand": -31}}, "ceilings_on_the_rate": {"method": "A rough ceiling, as no path was searched: the equilibrium constant, times the rate at which the two products would rejoin if every collision of hard spheres 5 Å across did so, and at most kT/h. A barrier to rejoining, a change of spin or the need to line up makes the real rate lower, perhaps by powers of ten. It's the forward rate alone, in the high-pressure limit, so a small molecule at a reactor's pressure can be far slower, and a surface far faster. The rates aren't checked against measurements, and an error of 10 kJ/mol changes one 8-fold at 300 °C. The methods share their entropies, whose error can be tenfold too, and isn't in the spread.", "200 °C": {"log10_of_the_rate_per_s": {"ωB97M-V": -19.7, "PBE0-D3(BJ)": -17.8, "r²SCAN-D4": -16.8, "ωB97M(2)": -20.6, "CCSD(T)": -20.2}, "spread_across_methods_in_powers_of_ten": 3.8, "in_ωB97M-V": {"set_by": "the products' parting", "ΔH_kJ_per_mol": 364, "log10_of_the_prefactor_of_exp(−ΔH/RT)_per_s": 20.6}}, "300 °C": {"log10_of_the_rate_per_s": {"ωB97M-V": -12.6, "PBE0-D3(BJ)": -11.0, "r²SCAN-D4": -10.2, "ωB97M(2)": -13.3, "CCSD(T)": -13.0}, "spread_across_methods_in_powers_of_ten": 3.2, "in_ωB97M-V": {"set_by": "the products' parting", "ΔH_kJ_per_mol": 363, "log10_of_the_prefactor_of_exp(−ΔH/RT)_per_s": 20.6}}, "400 °C": {"log10_of_the_rate_per_s": {"ωB97M-V": -7.6, "PBE0-D3(BJ)": -6.3, "r²SCAN-D4": -5.5, "ωB97M(2)": -8.2, "CCSD(T)": -8.0}, "spread_across_methods_in_powers_of_ten": 2.7, "in_ωB97M-V": {"set_by": "the products' parting", "ΔH_kJ_per_mol": 362, "log10_of_the_prefactor_of_exp(−ΔH/RT)_per_s": 20.5}}}, "species": [{"species": "InMe2(iPr-amd)", "name": "(N,N'-diisopropylacetamidinato)dimethylindium", "formula": "C10H23InN2", "spin": "singlet", "starts_relaxed": {"by the learned potential": 32, "by DFT, until clearly higher": 2}, "in_PBE0-D3(BJ)": {"bonds_to_the_centre": [{"ligand": "Me", "count": 2, "distances_Å": {"In–C": 2.155}, "bond_order": 0.85, "relaxed_force_constant_N_per_m": 191, "ligand's_intrinsic_charge_e": -0.33}, {"ligand": "iPr-amd", "count": 1, "binds": "by 2 of its 2 possible donor atoms", "distances_Å": {"In–N": [2.225, 2.228]}, "sum_of_those_bonds'_orders": 0.96, "ligand's_intrinsic_charge_e": -0.31}], "angles_degrees": {"C–In–C": [131], "C–In–N": [111], "N–In–N": [60]}, "centre's_charge_e": {"intrinsic": 0.97, "Bader": 1.4}, "dipole_moment_D": 2.26, "highest_filled_level_eV": -5.8, "orbital_gap_eV": 5.46, "zero_point_energy_kJ_per_mol": 826.0, "entropy_at_298_K_J_per_mol_K": 600, "strongest_harmonic_infrared_bands_[cm⁻¹,km/mol]": [[1360, 114], [1464, 85], [1585, 677], [3040, 89], [3119, 124]], "atoms_Å": "In 0.000 0.000 0.000; C 1.992 -0.392 -0.723; H 2.319 -1.370 -0.369; H 2.693 0.363 -0.365; H 2.018 -0.387 -1.814; C -1.284 1.713 -0.246; H -0.833 2.604 0.195; H -2.238 1.523 0.247; H -1.469 1.916 -1.302; C -1.389 -0.035 3.991; C -0.170 -0.721 3.385; C 1.077 0.125 3.575; N -0.346 -0.969 1.976; C -1.054 -1.956 1.455; C -1.667 -3.063 2.258; N -1.184 -1.879 0.142; C -1.794 -2.895 -0.677; C -2.477 -2.232 -1.862; C -0.762 -3.915 -1.147; H -1.243 0.166 5.055; H -1.572 0.915 3.482; H -2.284 -0.650 3.879; H -0.007 -1.669 3.917; H 1.265 0.317 4.632; H 1.950 -0.372 3.150; H 0.957 1.090 3.074; H -1.379 -4.034 1.855; H -1.369 -3.019 3.303; H -2.756 -3.000 2.210; H -2.565 -3.425 -0.102; H -1.741 -1.693 -2.466; H -3.227 -1.515 -1.525; H -2.961 -2.971 -2.502; H -0.277 -4.404 -0.301; H -1.222 -4.685 -1.771; H 0.014 -3.416 -1.732"}}, {"species": "InMe2", "name": "dimethylindium", "formula": "C2H6In", "spin": "doublet", "⟨S²⟩_in_ωB97M-V": 0.754, "starts_relaxed": {"by the learned potential": 16, "by DFT, until clearly higher": 1}, "in_PBE0-D3(BJ)": {"bonds_to_the_centre": [{"ligand": "Me", "count": 2, "distances_Å": {"In–C": 2.196}, "bond_order": 0.87, "relaxed_force_constant_N_per_m": 154, "ligand's_intrinsic_charge_e": -0.31}], "angles_degrees": {"C–In–C": [118]}, "centre's_charge_e": {"intrinsic": 0.63, "Bader": 0.77}, "centre's_intrinsic_spin_population": 0.71, "dipole_moment_D": 0.25, "highest_filled_level_eV": -4.88, "orbital_gap_eV": 2.68, "zero_point_energy_kJ_per_mol": 181.3, "entropy_at_298_K_J_per_mol_K": 340, "strongest_harmonic_infrared_bands_[cm⁻¹,km/mol]": [[467, 48], [718, 47], [3043, 39], [3134, 24], [3164, 14]], "atoms_Å": "In 0.000 0.000 0.000; C 1.225 0.946 -1.559; H 1.843 1.720 -1.097; H 1.878 0.186 -1.992; H 0.613 1.384 -2.345; C 0.968 -0.555 1.892; H 0.259 -0.539 2.718; H 1.372 -1.564 1.794; H 1.788 0.138 2.093"}}, {"species": "iPr-amd", "name": "the neutral radical of the N,N'-diisopropylacetamidinato ligand", "formula": "C8H17N2", "smiles": "CC([N]C(C)C)=NC(C)C", "spin": "doublet", "⟨S²⟩_in_ωB97M-V": 0.785}], "run_times": ["search over shapes, conformers and spins, with the learned potential OrbMol-v2, 3 runs (9 to 36 atoms): 23 to 313 s each on 4 vCPUs (AMD EPYC).", "PBE0-D3(BJ) relaxations and vibrations, in the DFT code (36 atoms): 639 s on 16 vCPUs (AMD EPYC).", "single points in four functionals, with PBE0's charges and bond orders, in the DFT code (36 atoms): 257 s on 16 vCPUs (AMD EPYC).", "PBE0-D3(BJ) relaxations and vibrations, in the DFT code (9 atoms): 76 s on 4 vCPUs (AMD EPYC).", "single points in four functionals, with PBE0's charges and bond orders, in the DFT code (9 atoms): 70 s on 4 vCPUs (AMD EPYC).", "PBE0-D3(BJ) relaxations and vibrations, in the DFT code (27 atoms): 157 s on 8 vCPUs (AMD EPYC).", "single points in four functionals, with PBE0's charges and bond orders, in the DFT code (27 atoms): 99 s on 8 vCPUs (AMD EPYC).", "PBE0 single points without and with spin–orbit coupling, in the DFT code (36 atoms): 29 s on 16 vCPUs (AMD EPYC).", "CCSD(T) in a triple-zeta basis, and MP2 in a quadruple-zeta one, in the DFT code, 2 runs (27 to 36 atoms): 71 to 72 s each on one H200.", "PBE0 single points without and with spin–orbit coupling, in the DFT code (9 atoms): 22 s on 4 vCPUs (AMD EPYC).", "CCSD(T) in a triple-zeta basis, and MP2 in a quadruple-zeta one, in the DFT code (9 atoms): 49 s on 8 vCPUs (AMD EPYC).", "PBE0 single points without and with spin–orbit coupling, in the DFT code (27 atoms): 185 s on 8 vCPUs (AMD EPYC).", "PBE0-D3(BJ) single points of the two unrelaxed fragments, in the DFT code (27 atoms): 14 s on 8 vCPUs (AMD EPYC)."]}